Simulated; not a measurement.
{"formula": "NbPt2", "space_group": "Immm", "property": "core-level shift in X-ray photoemission", "of": {"line": "Nb 3d", "reference": "niobium, in space group 229"}, "method": {"name": "r²SCAN without spin–orbit coupling, with a core electron lifted to the Fermi level on one atom in a supercell of 27 atoms, and the valence electrons relaxed (ΔSCF). Our own script subtracts the reference crystal's result", "program": "VASP 6.6.1", "known_error": "In our tests on 43 lines of metals it missed the measured shifts by 0.3 eV on average, and Pd's and Pt's in intermetallics were about 0.6 too high."}, "notes": ["A positive shift is a higher binding energy than the reference's. The initial-state part is from the level's depth in the ground state, and the screening part is positive where the hole is screened less well than in the reference. Satellites, vibrations and surfaces are left out.", "The level's depth is from the crystal's own cell, and the screening part from two runs of the supercell with the same settings, with the hole and without. There the hole's atom is a species of its own, and the others may have softer PAW files.", "The reference was calculated at its measured structure."], "caution": "The crystal's structure or ground state is in some doubt; see the notes after the results.", "values": {"binding_energy_from_the_fermi_level_eV": 203.55, "binding_energy_shift_eV": 1.25, "initial_state_part_eV": 1.28, "screening_part_eV": -0.04, "counted_from": "the Fermi level", "reference_counted_from": "the Fermi level"}, "structure": {"cell": {"a": 2.808, "b": 3.969, "c": 8.519}, "sites": [["Nb", "2a", 0, 0, 0], ["Pt", "4i", 0, 0, 0.3356]], "relaxed_in": "r²SCAN", "starting_structure": "a measured one from the Crystallography Open Database"}, "ground_state": {"method": "r²SCAN", "program": "our DFT code", "energy_above_hull_meV_per_atom": 0, "magnetic_order": "none"}, "notes_on_the_results": {"notes": ["The remaining notes are on the crystal's structure and ground state.", "Learned potentials relaxed some other structures of this formula and put them higher, and DFT didn't calculate them, so one may still be lower."]}, "run_times": {"this_property": ["VASP, r²SCAN ground state with its core levels, 2 runs: 19 s (1 atom, 23×23×23 k-mesh) and 2.5 min (3 atoms, 4,608 k-points) on 16 vCPUs (AMD EPYC).", "VASP, r²SCAN ΔSCF core-level binding energy from a ground state and a core-hole run, 2 runs (27 atoms): 7.2 min (72 k-points) and 7.2 min (4×4×4 k-mesh) on 16 vCPUs (AMD EPYC).", "Together these used 4.6 vCPU-hours.", "Its runs, timed or not, include those on its reference."]}}